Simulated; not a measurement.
{"formula": "FePt5", "space_group": "C2/m", "property": "magnetic ground state among collinear orders", "method": {"name": "r²SCAN", "program": "dft", "known_error": "On metals of V to Ni other than oxides and halides in our tests, it told rightly whether a magnet has a net moment or is an antiferromagnet in 82 of 96, made strong magnets' net moments 14% too large on average, and gave moments to 13 of 22 that have no magnetic order. Its competing phases and elements may have used any of our builds. Put on one zero, their energies agreed within 0.13 meV per atom in nine of ten, but about one magnetic run in fifty ended in another state."}, "notes": ["The moments are spins alone, and a site's is that within a sphere whose radius is about 0.4 of its atom's shortest bond.", "A label such as Pt1 counts that element's sites, in the structure's order.", "The values with spin–orbit coupling rest on a further run, with no atom moved and the spins started along c. All the others leave it out.", "Moments that are too large can reverse the polarisation's sign, as they do in iron.", "r²SCAN puts the magnetic metals Cr, Fe and Co too low in energy beside many of their compounds, so one that has been made can seem unstable, most of all where that element is among its competing phases.", "In our tests r²SCAN made most magnetic metals' net moments too large, a few by over half. A weak moment can be several times too large, and even a large one may not be real."], "caution": "Some of these results are doubtful; see the notes after them.", "structure": {"cell": {"a": 12.048, "b": 2.761, "c": 5.535, "beta": 103.59}, "sites": [["Fe", "2a", 0, 0, 0], ["Pt", "2c", 0, 0, 0.5], ["Pt", "4i", 0.3362, 0, 0.1647], ["Pt", "4i", 0.3401, 0, 0.675]], "relaxed_in": "r²SCAN", "starting_structure": "a calculated one from the Alexandria database"}, "values": {"magnetic_order": "ferromagnetic", "kind_of_order_is_decided_in_this_method": true, "net_moment_μB_per_formula_unit": 5.13, "magnetisation_T": 0.67, "site_moments_μB": {"Fe": 3.49, "Pt1": 0.38, "Pt2": 0.34, "Pt3": 0.36}, "spin_polarisation_at_fermi_level_percent": -21, "with_spin_orbit": {"sizes_of_spin_moments_μB": {"Fe": 3.46, "Pt": 0.3}, "net_spin_moment_μB_per_formula_unit": 4.83}, "without_it_on_the_same_k_points": {"sizes_of_spin_moments_μB": {"Fe": 3.48, "Pt": 0.35}, "net_spin_moment_μB_per_formula_unit": 5.12}, "list_of_orders": [{"order": "parallel spins", "energy_meV_per_magnetic_atom": 0}, {"order": "spins opposed in none of the Fe–Fe pairs at 2.76 Å, none at 5.53 Å and 1/4 at 6.18 Å", "energy_meV_per_magnetic_atom": 6.4}, {"order": "spins opposed in none of the Fe–Fe pairs at 2.76 Å, half at 5.53 Å and half at 6.18 Å", "energy_meV_per_magnetic_atom": 12.6}, {"order": "spins opposed in none of the Fe–Fe pairs at 2.76 Å, none at 5.53 Å and half at 6.18 Å", "energy_meV_per_magnetic_atom": 14.0}, {"order": "spins opposed in all of the Fe–Fe pairs at 2.76 Å, half at 5.53 Å and 1/4 at 6.18 Å", "energy_meV_per_magnetic_atom": 115}]}, "ground_state": {"method": "r²SCAN", "program": "dft", "energy_above_hull_meV_per_atom": 39}, "notes_on_the_results": {"notes": ["By their coarse meshes of k-points, the list's energies can be several meV off.", "The polarisation is averaged over about 0.1 eV, and is negative since it favours the minority spin.", "The crystal lies 39 meV per atom above another structure of this formula, one from OQMD in space group Cmmm.", "This is the lowest state found from 11 collinear starts. The list's distances and energies, per Fe, are from rougher runs with fewer k-points, on the structure relaxed from parallel spins. With the two compared states relaxed and with the full k-points, the best other state of short period (spins opposed in none of the pairs at 2.76 Å, half at 5.53 Å and half at 6.18 Å) lies 14.7 meV per Fe higher. An order that turns over less often, as with two layers up and two down, or unevenly, as with one spin in four, lies closer to parallel spins, at +6.9 meV per Fe with the full k-points, but isn't counted as the best other state. The list leaves out further states, from +44 up."]}}